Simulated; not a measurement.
{"formula": "Ag5TeO5", "space_group": "C2/m", "property": "relaxed structure and formation energy", "method": {"name": "r²SCAN", "program": "dft", "known_error": "On oxides and halides in our tests, it missed measured formation enthalpies by 0.07 eV per atom and volumes by 1% on average. Its competing phases and elements may have used any of our builds. Put on one zero, their energies agreed within 0.13 meV per atom in nine of ten, but about one magnetic run in fifty ended in another state."}, "notes": ["The values with spin–orbit coupling rest on a further run, with no atom moved. All the others leave it out.", "The hull is built from a list of measured and predicted phases of these elements, in the same method. Most of those were relaxed by a learned potential and then loosely by DFT, which in a few left the potential's cell as it was.", "In our tests the cohesive energies of 22 transition metals missed by 0.4 eV per atom on average, and a compound carries its elements' errors in proportion.", "The states at the Fermi level are averaged over about 0.1 eV.", "A label such as Ag1 counts that element's sites, in the structure's order.", "The formation energy is relative to fcc Ag, trigonal Te and O₂ molecules.", "Our list of phases has no other structure of this formula, so none was compared."], "structure": {"cell": {"a": 12.64, "b": 3.85, "c": 6.871, "beta": 102.19}, "sites": [["Ag", "2a", 0, 0, 0], ["Ag", "4i", 0.3048, 0, 0.6872], ["Ag", "4i", 0.3176, 0, 0.1111], ["Te", "2c", 0, 0, 0.5], ["O", "2d", 0, 0.5, 0.5], ["O", "4i", 0.0918, 0, 0.3059], ["O", "4i", 0.1254, 0, 0.7138]], "relaxed_in": "r²SCAN", "before_relaxation": {"source": "a calculated one from the Alexandria database", "space_group": "C2/m", "cell": {"a": 12.779, "b": 3.923, "c": 7.066, "beta": 103.46}, "sites": [["Ag", "2a", 0, 0, 0], ["Ag", "4i", 0.3122, 0, 0.7038], ["Ag", "4i", 0.3171, 0, 0.117], ["Te", "2c", 0, 0, 0.5], ["O", "2d", 0, 0.5, 0.5], ["O", "4i", 0.0896, 0, 0.3048], ["O", "4i", 0.1297, 0, 0.712]]}}, "values": {"formation_energy_eV_per_atom": -0.443, "energy_above_hull_meV_per_atom": 62, "cohesive_energy_eV_per_atom": 3.24, "band_gap_eV": 0.0, "states_at_fermi_level_per_eV_per_atom": 0.07, "unenhanced_sommerfeld_coefficient_mJ_per_K2_per_mol_of_atoms": 0.17, "density_g_per_cm3": 7.59, "volume_Å3_per_atom": 14.86, "magnetic_order": "none", "formation_energy_with_spin_orbit_eV_per_atom": -0.434, "band_gap_with_spin_orbit_eV": 0.0, "states_at_fermi_level_with_spin_orbit_per_eV_per_atom": 0.07, "dimensions_of_bonding": 3, "is_polar": false, "nearest_neighbours_Å": {"Te–O": 1.92, "Ag–O": 2.18}, "neighbours": {"Ag1": "4 O (2 at 2.18 and 2 at 2.77 Å, the nearest two 180° apart) [AgO₄, flat, with angles of 65, 115 and 180°]", "Ag2": "3 O (1 at 2.31 and 2 at 2.32 Å) and 3 Ag (1 at 2.88 and 2 at 2.99 Å) [AgO₃ trigonal plane]", "Ag3": "2 O at 2.30 Å (113° apart) and 5 Ag (2 at 2.80, 1 at 2.88 and 2 at 2.99 Å)", "Te": "6 O (2 at 1.92, 2 at 1.93 and 2 at 1.94 Å) [TeO₆ octahedron]", "O1": "2 Te at 1.93 Å (180° apart)", "O2": "1 Te at 1.94 Å and 3 Ag (1 at 2.18 and 2 at 2.32 Å)", "O3": "1 Te at 1.92 Å and 4 Ag (2 at 2.30, 1 at 2.31 and 1 at 2.77 Å)"}, "lowest_mixture_of_other_formulas": [{"formula": "Ag6TeO6", "space_group": "R-3", "share_of_atoms": 0.422, "formation_energy_eV_per_atom": -0.48, "structure_is_by_analogy": true}, {"formula": "Ag2TeO4", "space_group": "C2/c", "share_of_atoms": 0.318, "formation_energy_eV_per_atom": -0.679, "structure_is_from": "the Materials Project"}, {"formula": "Ag13O6Te", "space_group": "Fm-3c", "share_of_atoms": 0.26, "formation_energy_eV_per_atom": -0.331, "structure_is_by_analogy": true}], "energy_above_that_mixture_meV_per_atom": 62}, "notes_on_the_results": {"notes": ["DFT reaches this structure both by itself and after a learned potential has taken the relaxation's first steps. No distortion of lower symmetry was looked for, except any that an order of spins or orbitals brings, so the crystal may be unstable against one.", "Through its 4 O, Ag1 shares edges with 2 Te, and corners with 10 Ag (Ag–O–Ag 78 to 141°). Through its 3 O, Ag2 shares corners with 7 Ag (Ag–O–Ag 81 to 141°) and 3 Te. Through its 2 O, Ag3 shares corners with 6 Ag (Ag–O–Ag 78 to 113°) and 2 Te. Through its 6 O, Te shares edges with 2 Ag, and corners with 10 Ag and 2 Te (Te–O–Te 180°).", "No lower state came from starting with parallel or opposed spins."]}, "run_times": {"relaxation_and_ground_state": ["The learned potential PET-MAD, first guess at the structure, which DFT may not use (11 atoms): 14 s on 4 vCPUs (AMD EPYC).", "r²SCAN single point, 12 runs: from 8 s (11 atoms, 120 k-points, light settings) to 69 s (11 atoms, 588 k-points) on 4 vCPUs, summing to 3.8 min.", "r²SCAN relaxation, 2 runs (11 atoms): 14 s (96 k-points, 7 steps) and 38 s (240 k-points, 8 steps) on 4 vCPUs.", "r²SCAN single point with band energies (11 atoms, 288 k-points, bands at 424 k-points): 31 s on 4 vCPUs (AMD EPYC 9R45).", "r²SCAN single point with density of states (11 atoms, 128 k-points, 1,024-point k-mesh for the density of states): 16 s on 4 vCPUs (Intel Xeon 6975P-C).", "r²SCAN+SOC single point with density of states (11 atoms, 128 k-points, 1,024-point k-mesh for the density of states): 5 s on one H100 GPU.", "Together these used 23 vCPU-minutes and 5 s of an H100."]}}